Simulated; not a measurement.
{"material": "amorphous Si₅₅Ca₃₆Mg₉ oxide", "family": "silicate glasses and oxynitrides", "design": {"base": "Si", "second": "Mg", "second_percent": 9, "third": "Ca", "third_percent": 36, "fourth": null, "fourth_percent": 0, "nitrogen": 0}, "nominal_atomic_percent": {"Ca": 14.12, "Mg": 3.53, "O": 60.78, "Si": 21.57}, "method": "One cell of this glass, which learned potentials quenched from the melt and DFT then relaxed. One cell's values scatter about the glass's. Springs kept the hot anions from pairing. So fast a quench leaves more disorder than a real glass has, and the composition may really crystallise or unmix. VASP then calculated the cells in r²SCAN+rVV10 at one k-point, without spin. A learned potential proposes how the ions follow a strain or a field, and directions in which it slides are pinned. That can leave one cell's modulus a fifth too high. The moduli are Voigt's averages, an upper bound. Neighbours are counted within 1.32 times the cation's usual distance to its three nearest anions, and their means are over the cations. The mean bond length averages each kind of bond's median. The formation energy is from the elements' crystals and molecules, with no correction. The electrons' responses are plain r²SCAN's. The spectrum is of independent electrons on a finer mesh, with the empty bands raised by HSE06's shift. Tauc's line is fitted where α is 30,000 to 200,000 per cm, and no gap is given where it ends well below the cells' lowest transitions. The index is at 633 nm, from ε∞ in a finite field, with that spectrum's dispersion.", "check_against_measurements": {"summary": "Against measurements on dense films and bulk glasses of oxides and oxynitrides, this method's mean error, and its root-mean-square error in a change, were: density 1% low and 5% (45 cases); Young's modulus 18% low and 21% (29 cases); index 1% high and 3% (34 cases); dielectric constant κ 3% low and 37% (76 cases); Tauc gap 13% low and 23% (31 cases, and 1 with no value). Over amorphous materials of all sorts, they were 1% high and 2% for 50 bond lengths, and 1% high and 13% for 53 coordination numbers. No formation energy or thermal conductivity was compared.", "properties": {"density": {"bar": "met", "least_change_taken_as_resolved": "12%"}, "Young's modulus": {"bar": "missed, with an error in a change of 21% (23% among films), against a bar of 11% and 64% for predicting no change", "least_change_taken_as_resolved": "26%"}, "refractive index": {"bar": "missed, with an error in a change of 4.1% among films, against a bar of 3.5% and 19% for predicting no change", "least_change_taken_as_resolved": "7%"}, "dielectric constant κ": {"bar": "missed, with an error in a change of 37% (45% among films), against a bar of 15% and 90% for predicting no change", "least_change_taken_as_resolved": "57%"}, "Tauc gap": {"bar": "missed, with an error in a change of 23%, against a bar of 9% and 39% for predicting no change", "least_change_taken_as_resolved": "26%"}, "mean bond length": {"bar": "missed, with an error in a change of 2.7% among films, against a bar of 2% and 22% for predicting no change", "least_change_taken_as_resolved": "4%"}, "mean coordination number": {"bar": "missed, with an error in a change of 13% (15% among films), against a bar of 10% and 69% for predicting no change", "least_change_taken_as_resolved": "17%"}}}, "atoms_in_the_cell": {"Ca": 14, "Mg": 4, "O": 60, "Si": 21}, "density_g_per_cm3": 2.763, "youngs_modulus_gpa": 70.802, "mean_coordination": 4.846, "mean_bond_length_angstrom": 2.022, "formation_energy_ev_per_atom": -3.161, "bulk_modulus_gpa": 63.065, "shear_modulus_gpa": 26.964, "failures": [], "structure_from_the_learned_potential": {"cubic_cell_side_angstrom": 11.017, "positions_angstrom": {"Ca": [[6.008, 5.611, 10.222], [4.305, 5.154, 6.071], [8.123, 9.872, 5.47], [0.489, 2.883, 2.281], [2.667, 4.052, 9.664], [2.564, 10.782, 2.337], [3.934, 7.854, 0.93], [7.136, 10.297, 10.49], [10.488, 5.956, 0.933], [0.916, 0.861, 8.502], [10.343, 6.247, 4.524], [5.153, 1.81, 4.408], [9.591, 5.429, 8.239], [5.194, 1.946, 9.683]], "Mg": [[8.689, 1.632, 8.125], [3.262, 7.9, 4.197], [1.637, 3.62, 5.401], [8.239, 3.262, 10.782]], "O": [[2.367, 8.3, 9.283], [1.761, 7.16, 5.448], [0.975, 2.351, 10.192], [6.071, 9.399, 6.788], [2.906, 6.771, 2.611], [4.714, 7.553, 8.167], [4.956, 0.951, 6.686], [9.764, 0.455, 4.59], [3.648, 1.814, 2.53], [0.704, 4.918, 6.512], [7.363, 4.537, 3.754], [4.923, 4.196, 8.306], [7.071, 4.329, 0.98], [7.382, 8.804, 3.335], [2.796, 4.791, 4.368], [3.496, 9.388, 6.807], [8.616, 8.641, 9.546], [2.557, 9.786, 4.374], [9.531, 3.19, 9.232], [6.795, 2.257, 2.723], [9.091, 0.193, 9.465], [0.441, 4.888, 9.851], [2.341, 0.637, 6.368], [5.026, 4.049, 2.668], [2.374, 9.57, 0.478], [10.062, 3.546, 0.672], [0.118, 7.268, 7.47], [7.535, 0.45, 6.969], [6.493, 10.745, 1.732], [0.546, 7.647, 0.18], [0.914, 9.662, 6.54], [5.724, 10.911, 8.953], [6.48, 3.952, 6.158], [10.335, 1.627, 6.943], [7.313, 5.267, 8.384], [9.832, 8.282, 5.351], [3.436, 2.916, 5.989], [7.24, 1.578, 0.193], [8.648, 6.216, 10.573], [6.088, 10.809, 4.293], [8.485, 8.679, 0.947], [9.879, 9.523, 2.919], [0.251, 9.788, 9.649], [6.415, 7.772, 10.787], [0.176, 2.679, 4.578], [8.586, 2.675, 5.214], [4.696, 9.056, 2.692], [2.534, 4.157, 1.824], [0.606, 5.251, 2.906], [3.75, 6.228, 10.223], [4.712, 7.396, 5.518], [8.864, 5.22, 5.901], [7.021, 2.672, 8.575], [0.482, 0.62, 2.501], [3.119, 1.894, 8.501], [9.691, 9.544, 7.523], [2.609, 6.093, 7.81], [8.909, 0.831, 2.137], [4.258, 3.191, 0.205], [9.256, 6.914, 2.706]], "Si": [[8.035, 7.659, 10.75], [9.699, 9.784, 9.127], [6.477, 4.015, 7.86], [7.38, 1.117, 1.721], [3.491, 1.647, 6.971], [3.888, 3.221, 1.764], [10.819, 3.448, 10.219], [10.037, 1.9, 5.389], [8.776, 8.396, 2.521], [6.093, 10.962, 7.397], [3.342, 7.082, 8.926], [1.341, 8.799, 10.508], [6.068, 9.796, 3.064], [4.778, 8.399, 6.764], [2.221, 5.359, 2.976], [10.695, 8.632, 6.621], [10.095, 0.092, 3.005], [7.902, 4.152, 5.264], [2.331, 10.071, 5.917], [1.34, 6.362, 6.764], [6.641, 3.904, 2.445]]}}, "structure_relaxed_by_dft": {"cubic_cell_side_angstrom": 10.989, "positions_angstrom": {"Ca": [[5.97, 5.579, 10.2], [4.291, 5.141, 6.042], [8.103, 9.841, 5.466], [0.483, 2.874, 2.254], [2.665, 4.048, 9.648], [2.567, 10.756, 2.33], [3.957, 7.861, 0.897], [7.122, 10.266, 10.478], [10.47, 5.952, 0.918], [0.909, 0.88, 8.492], [10.322, 6.211, 4.504], [5.145, 1.816, 4.414], [9.559, 5.423, 8.219], [5.174, 1.921, 9.674]], "Mg": [[8.664, 1.63, 8.109], [3.258, 7.884, 4.164], [1.629, 3.602, 5.386], [8.207, 3.267, 10.738]], "O": [[2.356, 8.27, 9.246], [1.74, 7.139, 5.426], [0.973, 2.351, 10.185], [6.065, 9.366, 6.769], [2.914, 6.755, 2.575], [4.707, 7.522, 8.142], [4.949, 0.95, 6.683], [9.746, 0.443, 4.584], [3.657, 1.801, 2.529], [0.69, 4.89, 6.503], [7.363, 4.542, 3.746], [4.89, 4.192, 8.285], [7.05, 4.329, 0.975], [7.365, 8.779, 3.341], [2.781, 4.782, 4.349], [3.489, 9.365, 6.791], [8.588, 8.613, 9.518], [2.545, 9.764, 4.358], [9.506, 3.187, 9.196], [6.786, 2.26, 2.723], [9.064, 0.198, 9.453], [0.443, 4.889, 9.825], [2.33, 0.644, 6.36], [5.013, 4.045, 2.677], [2.398, 9.583, 0.441], [10.02, 3.549, 0.672], [0.117, 7.25, 7.462], [7.528, 0.443, 6.963], [6.485, 10.716, 1.738], [0.547, 7.663, 0.202], [0.904, 9.641, 6.525], [5.702, 10.859, 8.945], [6.453, 3.933, 6.139], [10.322, 1.626, 6.933], [7.286, 5.25, 8.366], [9.799, 8.242, 5.33], [3.435, 2.913, 5.973], [7.222, 1.578, 0.19], [8.624, 6.187, 10.543], [6.07, 10.792, 4.298], [8.45, 8.651, 0.946], [9.869, 9.487, 2.903], [0.255, 9.768, 9.61], [6.381, 7.742, 10.76], [0.167, 2.678, 4.549], [8.558, 2.664, 5.212], [4.68, 9.031, 2.693], [2.526, 4.135, 1.809], [0.6, 5.244, 2.876], [3.731, 6.202, 10.202], [4.692, 7.373, 5.489], [8.838, 5.217, 5.904], [6.991, 2.658, 8.562], [0.498, 0.618, 2.49], [3.111, 1.891, 8.497], [9.649, 9.517, 7.495], [2.603, 6.064, 7.782], [8.899, 0.832, 2.133], [4.27, 3.197, 0.207], [9.229, 6.877, 2.696]], "Si": [[8.004, 7.63, 10.719], [9.669, 9.759, 9.099], [6.444, 4.0, 7.842], [7.37, 1.119, 1.72], [3.486, 1.648, 6.963], [3.887, 3.209, 1.763], [10.785, 3.448, 10.194], [10.012, 1.891, 5.377], [8.754, 8.365, 2.521], [6.082, 10.924, 7.389], [3.334, 7.052, 8.897], [1.348, 8.797, 10.472], [6.052, 9.773, 3.069], [4.77, 8.37, 6.738], [2.217, 5.349, 2.949], [10.663, 8.605, 6.599], [10.083, 0.085, 2.998], [7.88, 4.145, 5.26], [2.322, 10.051, 5.903], [1.329, 6.336, 6.745], [6.628, 3.906, 2.445]]}}, "run_times": ["melt and quench on the learned potential PET-MAD-S 1.6, 6 runs (97 to 102 atoms): 3,688 to 5,513 s each on 4 vCPUs (Intel Xeon).", "r²SCAN+rVV10 relaxation in VASP, 6 runs (97 to 102 atoms): 256 to 599 s each on 16 vCPUs (AMD EPYC, Intel Xeon).", "r²SCAN response to a field in VASP, 4 runs (97 to 102 atoms): 799 to 5,297 s each on 16 vCPUs (AMD EPYC, Intel Xeon).", "r²SCAN+rVV10 force constants in VASP, 4 runs (97 to 102 atoms): 527 to 873 s each on 16 vCPUs (AMD EPYC, Intel Xeon).", "r²SCAN+rVV10 elastic constants in VASP, 6 runs (97 to 102 atoms): 700 to 1,202 s each on 16 vCPUs (AMD EPYC, Intel Xeon).", "HSE06 levels in VASP, 4 runs (97 to 102 atoms): 145 to 299 s each on 16 vCPUs (AMD EPYC, Intel Xeon).", "r²SCAN optical spectrum in VASP, 4 runs (97 to 102 atoms): 376 to 685 s each on 16 vCPUs (AMD EPYC, Intel Xeon)."]}